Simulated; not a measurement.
{"formula": "KAg2SbS4", "space_group": "I-42m", "property": "the band gap in LAK, TASK, mTASK or HLE17, semilocal stand-ins for a hybrid", "method": {"name": "a meta-GGA made for gaps, starting from the crystal as relaxed in r²SCAN+rVV10", "program": "VASP 6.6.1", "settings": {"functional": "TASK"}, "run_in": "TASK", "in_general": "Each meta-GGA is self-consistent on the ground state's structure and magnetic order, without spin–orbit coupling. In our tests against measured gaps, mean errors for s–p semiconductors and wide-gap insulators were: TASK +0.1 and −0.5 eV, mTASK +0.4 and +0.5, LAK −0.2 and −2.4, HLE17 −0.3 and −1.7, and r²SCAN −0.6 and −2.5. All were low for oxides with empty d shells, and TASK averaged −0.7 in oxides and fluorides. VASP gives the levels, and our own scripts find the band edges. Any check in GPAW calls Libxc through a wrapper of our own for LAK and HLE17, and makes some of its PAW files afresh."}, "structure": {"cell": {"a": 6.865, "c": 8.349}, "sites": [["K", "2a", 0, 0, 0], ["Ag", "4d", 0, 0.5, 0.25], ["Sb", "2b", 0, 0, 0.5], ["S", "8i", 0.1996, 0.1996, 0.3409]], "relaxed_in": "r²SCAN+rVV10", "starting_structure": "a measured one from the Crystallography Open Database"}, "values": {"band_gap_in_TASK_in_eV": 1.2, "excess_of_the_least_direct_gap_over_the_band_gap_in_TASK_in_eV": 0.42}, "notes_on_the_results": {"notes": ["Band gap in TASK, by VASP, on the structure that r²SCAN+rVV10 gave: 1.20 eV, indirect, from the zone-boundary point k = (0, 0, 1) to Γ. The least direct gap is 1.62 eV, at the zone-boundary point k = (0, 0, 1). Here k is in the reciprocal axes of the conventional cell.", "Band gap in r²SCAN+rVV10 itself, by our DFT code in the ground state: 0.59 eV, indirect, from the zone-boundary point k = (0, 0, 1) to Γ."]}, "run_times": {"this_calculation": ["VASP, TASK ground state and band-edge search (8 atoms, 5×5×5 k-mesh): 1.8 min on 16 vCPUs (AMD EPYC)."]}}